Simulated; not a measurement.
{"formula": "Zr6C4P", "space_group": "Cmcm", "property": "electric field gradients and quadrupole couplings", "method": {"name": "r²SCAN", "program": "dft", "known_error": "In our tests on 74 crystals, 83 quadrupole couplings of various elements lay typically 10% from the measured ones, and within 25% four times in five, though small ones can be far off."}, "notes": ["The gradients are for atoms at rest. Vzz is the tensor's principal value of largest size. A coupling is the size of eQVzz/h, for the isotope's tabulated quadrupole moment Q (Stone, IAEA, INDC(NDS)-0833, 2021). A site's number counts its element's sites in the structure's order."], "caution": "Some of these results are doubtful; see the notes after them.", "values": {"sites": {"Zr1": {"Vzz_1e21_V_per_m2": -3.44, "asymmetry": 0.42, "Vzz_axis": "towards a neighbouring C", "isotope": "91Zr", "quadrupole_coupling_size_MHz": 14.6, "highest_NQR_line_MHz": 4.25}, "Zr2": {"Vzz_1e21_V_per_m2": 9.16, "asymmetry": 0.68, "Vzz_axis": "along b", "isotope": "91Zr", "quadrupole_coupling_size_MHz": 39.0, "highest_NQR_line_MHz": 10.9}, "Zr3": {"Vzz_1e21_V_per_m2": 8.75, "asymmetry": 0.03, "Vzz_axis": "towards a neighbouring C", "isotope": "91Zr", "quadrupole_coupling_size_MHz": 37.2, "highest_NQR_line_MHz": 11.2}, "Zr4": {"Vzz_1e21_V_per_m2": -5.31, "asymmetry": 0.68, "Vzz_axis": "towards a neighbouring C", "isotope": "91Zr", "quadrupole_coupling_size_MHz": 22.6, "highest_NQR_line_MHz": 6.3}, "C1": {"Vzz_1e21_V_per_m2": 0.33, "asymmetry": 0.52}, "C2": {"Vzz_1e21_V_per_m2": -1.04, "asymmetry": 0.32}, "P": {"Vzz_1e21_V_per_m2": -3.13, "asymmetry": 0.74}}}, "structure": {"cell": {"a": 3.405, "b": 11.097, "c": 17.319}, "sites": [["Zr", "4a", 0, 0, 0], ["Zr", "4c", 0, 0.1599, 0.25], ["Zr", "8f", 0, 0.2747, 0.5784], ["Zr", "8f", 0, 0.4606, 0.1534], ["C", "8f", 0, 0.0897, 0.1246], ["C", "8f", 0, 0.3611, 0.0406], ["P", "4c", 0, 0.8372, 0.25]], "relaxed_in": "r²SCAN", "starting_structure": "a guess, made by putting other elements into a known structure and scaling its cell"}, "ground_state": {"method": "r²SCAN", "program": "dft", "energy_above_hull_meV_per_atom": 0, "magnetic_order": "none"}, "notes_on_the_results": {"notes": ["At C1, C2 and P, a coarser mesh of k-points may change the gradient by up to a quarter, or by 0.04 × 10²¹ V/m² where it is small."]}, "run_times": {"this_property": ["r²SCAN single point with electric field gradients, 2 runs (22 atoms): 16 s (300 k-points) and 24 s (588 k-points) on 16 vCPUs (AMD EPYC)."]}}